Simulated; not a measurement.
{"formula": "CdZn3S4", "space_group": "P-43m", "property": "Seebeck coefficient against doping and temperature", "of": {"carriers": "electrons"}, "method": {"name": "Boltzmann equation at a constant relaxation time, on r²SCAN's bands with spin–orbit coupling", "program": "The DFT code and BoltzTraP2 26.3.1"}, "notes": ["BoltzTraP2 interpolated the bands from 107 k-points that symmetry leaves distinct, and misses further points near the edges by about 1 meV.", "Each mass is that of one parabolic band with as many electrons and the same conductivity or Seebeck coefficient.", "While one sign of carrier conducts, the coefficient depends on how the relaxation time changes with energy, and not on its length. The second set of values has scattering in proportion to the density of states, which in doped crystals missed measurements by more, nearly always falling short, and sometimes had the wrong sign.", "The highest power factor is sought among the dopings of 10¹⁷ to 10²¹ per cm³ that give the coefficient the carriers' own sign, and leave the Fermi level within 0.5 eV of the gap.", "Doping only moves the Fermi level in the static crystal's bands, which is crude at 10²¹ per cm³. Phonon drag and polarons are left out, and whether the crystal can be so doped or so heated isn't calculated.", "The remaining notes are on the crystal's structure and ground state.", "The gap in r²SCAN is typically 20 to 30% too narrow, by our tests."], "caution": "Some of these results are doubtful; see the notes after them.", "values": {"net_doping_per_cm3": [1e+18, 1e+19, 1e+20, 1e+21], "seebeck_coefficient_microvolt_per_K": {"300 K": [-281, -112, -30, null], "600 K": [-372, -185, -59, null], "900 K": [-427, -235, -86, null]}, "seebeck_coefficient_with_scattering_by_density_of_states_microvolt_per_K": {"300 K": [-232, -76, -12, null], "600 K": [-318, -137, -25, null], "900 K": [-370, -181, -41, null]}, "conductivity_over_relaxation_time_1e18_per_ohm_m_s": {"300 K": [0.14, 1.4, 11, null], "600 K": [0.13, 1.3, 11, null], "900 K": [0.13, 1.2, 10, null]}, "fermi_level_above_the_conduction_band_bottom_eV": {"300 K": [-0.02, 0.08, 0.36, null], "600 K": [-0.09, 0.05, 0.35, null], "900 K": [-0.19, 0.01, 0.33, null]}, "conductivity_mass_in_electron_masses": {"300 K": [0.2, 0.21, 0.26, null], "600 K": [0.21, 0.22, 0.26, null], "900 K": [0.22, 0.23, 0.27, null]}, "seebeck_mass_in_electron_masses": {"300 K": [0.19, 0.19, 0.21, null], "600 K": [0.19, 0.2, 0.21, null], "900 K": [0.2, 0.2, 0.22, null]}, "highest_power_factor_over_relaxation_time_1e10_W_per_m_K2_s": {"300 K": 1.7, "600 K": 4.8, "900 K": 8.6}, "doping_at_that_power_factor_per_cm3": {"300 K": 7e+18, "600 K": 2e+19, "900 K": 4e+19}, "seebeck_coefficient_at_that_power_factor_microvolt_per_K": {"300 K": -133, "600 K": -135, "900 K": -136}, "gap_of_these_bands_eV": 2.28}, "structure": {"cell": {"a": 5.511}, "sites": [["Cd", "1a", 0, 0, 0], ["Zn", "3c", 0, 0.5, 0.5], ["S", "4e", 0.2625, 0.2625, 0.2625]], "relaxed_in": "r²SCAN", "starting_structure": "a calculated one from the Materials Project"}, "ground_state": {"method": "r²SCAN", "program": "dft", "energy_above_hull_meV_per_atom": 18, "magnetic_order": "none"}, "notes_on_the_results": {"notes": ["The bands have a gap of 2.28 eV, against a gap of 2.29 eV without spin–orbit coupling.", "Within 0.3 eV of their bottom, the conduction bands have minima at Γ (one valley).", "A null Seebeck coefficient at one doping is where the Fermi level would lie over 0.5 eV beyond the gap, which wasn't calculated."], "on_the_method": {"known_error": "In our only tests with gaps over 1 eV in r²SCAN, on three oxides and TiCoSb, whose gaps reach 2.2 eV, it fell short of all 14 measured coefficients, typically by a third."}}, "run_times": {"this_property": ["r²SCAN+SOC single point with band energies, 4 runs (8 atoms, 54 k-points): from 20 s (bands at 53 k-points) to 55 s (bands at 19 k-points) on 4 vCPUs (AMD EPYC), summing to 2.5 min.", "BoltzTraP2, band interpolation and Boltzmann transport (8 atoms, 18 bands, 107 irreducible k-points): 10 s on 4 vCPUs (AMD EPYC).", "BoltzTraP2, band interpolation and search for valleys (8 atoms, 18 bands, 107 irreducible k-points): 11 s on 4 vCPUs (AMD EPYC).", "Together these used 11 vCPU-minutes."]}}